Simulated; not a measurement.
{"formula": "Cu2GeTe3", "space_group": "Imm2", "property": "Bader charges", "method": {"name": "r²SCAN+rVV10, with Bader's analysis of the density", "program": "our DFT code", "known_error": "In our tests on over 100 crystals, our DFT code's and VASP's mean charges of an element differed by 0.01 e in the median, and by about 0.3 e at most, in perchlorates, where our DFT code's match a calculation with all the electrons."}, "notes": ["Sites are numbered by element in the order of the structure's list, and are given only where an element's atoms differ by 0.05 e or more.", "A Bader charge is not an oxidation state: in a salt it's usually smaller, and in an alloy it also counts how the atoms share the space.", "Our own script averages the atoms' charges, and gives any maximum of the density on a bond between two like atoms of a non-metal or metalloid to those atoms.", "Electrons between the atoms, as in an electride, count as an atom's unless the density has a maximum there.", "The values leave out spin–orbit coupling.", "The remaining notes are on the crystal's structure and ground state.", "r²SCAN+rVV10 puts Cu's and Ag's filled d levels too high, so such a compound's gap is typically 0.6 to 1.1 eV too narrow, and can close."], "structure": {"cell": {"a": 4.27, "b": 12.586, "c": 5.89}, "sites": [["Cu", "4d", 0, 0.3325, 0], ["Ge", "2a", 0, 0, 0.0246], ["Te", "2b", 0, 0.5, 0.2435], ["Te", "4d", 0, 0.173, 0.2672]], "relaxed_in": "r²SCAN+rVV10", "starting_structure": "a calculated one from the Materials Project"}, "values": {"mean_charges_e": {"Cu": 0.19, "Ge": 0.39, "Te": -0.26}, "charges_of_unlike_sites_e": {"Te1": -0.22, "Te2": -0.28}, "mean_basin_volumes_Å3": {"Cu": 16.7, "Ge": 21.4, "Te": 34.5}}, "ground_state": {"method": "r²SCAN+rVV10", "program": "our DFT code", "energy_above_hull_meV_per_atom": 15, "magnetic_order": "none"}, "run_times": {"this_property": ["Our DFT code, r²SCAN+rVV10 single point with Bader charges (6 atoms, 560 k-points): 58 s on 4 vCPUs (Intel Xeon)."]}}